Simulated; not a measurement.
{"series": "Knocking Si, kicked with any ligands of its own, off β-Si₃N₄, along the normal", "what_changes": "the face and its ending, and with them the slab", "about": "These values are gathered from the members' own records, and the series may have further members that aren't given here. A pair of members is compared in the methods that have both. The methods disagree on it if two put it in opposite orders, each by more than any stated margin, and it's otherwise too close to tell if one is within that margin. Signs are counted likewise. A percentage is null where the mean size is within the margin. Agreement between methods doesn't show that they're right.", "quantities": [{"quantity": "the least kick that takes it off, in eV", "methods_and_checks": ["Molecular dynamics in r²SCAN in VASP, on few k-points, with each threshold found to within 3%. Where surfaces are compared, each has one site, chosen for its few bonds to the host, and beside a foreign atom if any is. It needn't be the easiest site. A group's atoms all get the same velocity, and the threshold for a recoil of just one of them could be quite different. A sample was searched again in other functionals. Three thresholds in r²SCAN were checked against electron-beam damage. A threshold's largest part is the energy to free an atom, which was checked by 24 elements' cohesive energies, without zero-point or spin–orbit terms. In r²SCAN those are a mean of 0.36 eV (6%) off, and the differences between elements 0.51 eV (25%), of which 94% have the right sign. The three thresholds meet the marks that were set beforehand, and those differences miss theirs, of 20%. Neither check has a surface of this sort, so it's unchecked."], "members": [{"member": "a rearranged form of bare β-Si₃N₄(0001): Si from atom 106, with 3 bonds to N", "note": "SiN leaves. After a weaker kick it comes back while moving fast sideways, and might then bounce off. Its own record lists doubts.", "r²SCAN": 17.4}, {"member": "bare β-Si₃N₄(10-10): Si from atom 78, with 3 bonds to N", "r²SCAN": 14.0, "PBEsol": 14.0, "RPBE": 12.3}, {"member": "β-Si₃N₄(0001) with 6.0 Cl and 6.0 NH per nm²: SiCl from atom 84, with 3 bonds to N", "note": "Si leaves. A weaker kick tears the group apart, so this doesn't show how strongly its leading atom is held. Its own record lists doubts.", "r²SCAN": 32.3}, {"member": "β-Si₃N₄(0001) with 6.0 F and 6.0 NH per nm²: SiF from atom 84, with 3 bonds to N", "note": "SiF(NH) leaves.", "r²SCAN": 21.3}, {"member": "β-Si₃N₄(0001) with 6.0 NH₂ and 6.0 NH per nm²: Si(NH₂) from atom 84, with 3 bonds to N", "note": "After a weaker kick it comes back while moving fast sideways, and might then bounce off.", "r²SCAN": 21.5}, {"member": "β-Si₃N₄(0001) with 6.0 OH and 6.0 NH per nm²: Si(OH) from atom 84, with 3 bonds to N", "note": "After a weaker kick it comes back while moving fast sideways, and might then bounce off.", "r²SCAN": 21.3}, {"member": "β-Si₃N₄(0001) with 6.0 Si–H and 6.0 NH per nm²: SiH from atom 84, with 3 bonds to N", "note": "SiH₂(NH) leaves. Its own record lists doubts.", "r²SCAN": 19.4}, {"member": "β-Si₃N₄(10-10) with 4.5 NH₂ and 4.5 NH per nm²: Si(NH₂) from atom 78, with 3 bonds to N", "r²SCAN": 18.0}]}, {"quantity": "the frozen removal energy, in eV", "methods_and_checks": ["In VASP, on few k-points. The energy to take the kicked atoms far away with every atom frozen, theirs and the slab's, as single points on the r²SCAN structure. The slab and the free atoms are each neutral, and each the lowest that a few starting spins led to. The other methods start from r²SCAN's electronic states, and only rVV10 has long-range dispersion. Nothing relaxes, so it's more than a desorption energy. It can't be measured."], "members": [{"member": "a rearranged form of bare β-Si₃N₄(0001): Si from atom 106, with 3 bonds to N", "note": "Its own record lists doubts.", "r²SCAN": 13.12, "r²SCAN+rVV10": 13.3, "PBEsol": 13.82, "RPBE": 12.21, "HSE06": 13.29}, {"member": "bare β-Si₃N₄(10-10): Si from atom 78, with 3 bonds to N", "r²SCAN": 13.45, "r²SCAN+rVV10": 13.63, "PBEsol": 13.89, "RPBE": 12.27, "HSE06": 13.97}, {"member": "β-Si₃N₄(0001) with 6.0 Cl and 6.0 NH per nm²: SiCl from atom 84, with 3 bonds to N", "note": "Its own record lists doubts.", "r²SCAN": 12.67, "r²SCAN+rVV10": 13.0, "PBEsol": 12.81, "RPBE": 11.23, "HSE06": 12.82}, {"member": "β-Si₃N₄(0001) with 6.0 F and 6.0 NH per nm²: SiF from atom 84, with 3 bonds to N", "r²SCAN": 13.22, "r²SCAN+rVV10": 13.46, "PBEsol": 13.35, "RPBE": 11.87, "HSE06": 13.37}, {"member": "β-Si₃N₄(0001) with 6.0 NH₂ and 6.0 NH per nm²: Si(NH₂) from atom 84, with 3 bonds to N", "r²SCAN": 12.71, "r²SCAN+rVV10": 13.03, "PBEsol": 12.95, "RPBE": 11.32, "HSE06": 12.89}, {"member": "β-Si₃N₄(0001) with 6.0 OH and 6.0 NH per nm²: Si(OH) from atom 84, with 3 bonds to N", "r²SCAN": 13.15, "r²SCAN+rVV10": 13.43, "PBEsol": 13.36, "RPBE": 11.74, "HSE06": 13.32}, {"member": "β-Si₃N₄(0001) with 6.0 Si–H and 6.0 NH per nm²: SiH from atom 84, with 3 bonds to N", "note": "Its own record lists doubts.", "r²SCAN": 13.26, "r²SCAN+rVV10": 13.46, "PBEsol": 13.49, "RPBE": 12.06, "HSE06": 13.46}, {"member": "β-Si₃N₄(10-10) with 4.5 NH₂ and 4.5 NH per nm²: Si(NH₂) from atom 78, with 3 bonds to N", "r²SCAN": 12.62, "r²SCAN+rVV10": 12.9, "PBEsol": 12.9, "RPBE": 11.22, "HSE06": 12.78}], "agreement": {"margin": 0.1, "all methods": {"on_each_member's_sign": {"agree": 8, "disagree": 0}, "on_each_pair's_order": {"agree": 18, "disagree": 3, "too_close_to_tell": 7}}, "r²SCAN+rVV10 against r²SCAN": {"on_each_member's_sign": {"agree": 8, "disagree": 0}, "on_each_pair's_order": {"agree": 20, "disagree": 0, "too_close_to_tell": 8}, "mean_difference": 0.251, "mean_absolute_difference_as_percent_of_the_mean_size": 1.9, "mean_absolute_difference_in_changes_between_members_as_percent_of_their_mean_size": 19.7}, "PBEsol against r²SCAN": {"on_each_member's_sign": {"agree": 8, "disagree": 0}, "on_each_pair's_order": {"agree": 19, "disagree": 1, "too_close_to_tell": 8}, "mean_difference": 0.296, "mean_absolute_difference_as_percent_of_the_mean_size": 2.3, "mean_absolute_difference_in_changes_between_members_as_percent_of_their_mean_size": 55.3}, "RPBE against r²SCAN": {"on_each_member's_sign": {"agree": 8, "disagree": 0}, "on_each_pair's_order": {"agree": 19, "disagree": 1, "too_close_to_tell": 8}, "mean_difference": -1.28, "mean_absolute_difference_as_percent_of_the_mean_size": 9.9, "mean_absolute_difference_in_changes_between_members_as_percent_of_their_mean_size": 53.3}, "HSE06 against r²SCAN": {"on_each_member's_sign": {"agree": 8, "disagree": 0}, "on_each_pair's_order": {"agree": 21, "disagree": 0, "too_close_to_tell": 7}, "mean_difference": 0.213, "mean_absolute_difference_as_percent_of_the_mean_size": 1.6, "mean_absolute_difference_in_changes_between_members_as_percent_of_their_mean_size": 28.1}}}]}